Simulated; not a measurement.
{"property": "formation energy and charge levels of a defect in a 2D semiconductor or insulator", "host": "monolayer MoSe₂ (2H)", "formula": "MoSe2", "defect": "Ta on a site of Mo beside a vacancy on a site of Se", "symbol": "Ta_Mo–v_Se", "series": ["Atoms on a site of Mo, beside a vacancy on a site of Se, in monolayer MoSe₂, with what is put in changing", "Monolayers with Ta on the site of a cation beside a vacancy on the site of an anion, with the host changing"], "method": "Plane-wave PAW DFT in our DFT code, on a free-standing monolayer that repeats only in its plane, with no symmetry and no vibrations. r²SCAN+rVV10 made 65 rough relaxations in a cell of 48 sites at one k-point, from different sites, remade bonds, random moves and net spins, and from the lowest neutral shapes among 120 relaxations in the learned potential PET-MAD and in another. r²SCAN+rVV10 relaxed the lowest few at each charge in the main cell of 108 sites at Γ, and HSE06, which has no dispersion here, relaxed the lowest few of those, and each charge's shape at the next. r²SCAN+rVV10 also tried HSE06's lowest. rev-vdW-DF2 relaxed only r²SCAN+rVV10's lowest, or failing that HSE06's. Each of these three functionals has its own lattice, which is held. Forces were brought under 0.025 eV/Å. The charges from −2 to +2 were tried. The screened hybrid is a single point on HSE06's structure. It is r²SCAN with a share of exact exchange that follows the sheet's calculated screening, from 6% at short range to 100% at long range. Spin–orbit coupling is only in the values that name it, which are single points with any moment along the normal. Each listed charge's lowest state in the main cell was tested by our DFT code's search for lower electronic states. A charged cell is corrected to a lone defect by our own form of the dielectric-slab correction (after Komsa and others, Phys. Rev. X 4, 031044), with r²SCAN+rVV10's static polarisabilities and the far atoms' potentials.", "lab_check_and_known_error": "This kind missed its lab check for levels, sites and ionisation energies, and passed it for the type of doping. The levels were measured by tunnelling in Mo and W dichalcogenides on substrates, while these sheets are free, and are themselves uncertain by 0.1 to 0.35 eV. With spin–orbit shifts added, HSE06's one-electron levels missed 21 measured depths by 0.30 eV on average (14% of the gap, against a mark of 10%), mostly by being shallower, and ordered 87% of clearly different pairs rightly. Its charge transition levels missed 12 by 0.29 eV (15%), the screened hybrid's by 0.27 (14%), and both ordered only 55% rightly. HSE06 had the measured type of doping in 24 of 26 cases, and the site, shape or spin in 10 of 14, some of them measured on thicker crystals, and two hosts' ionisation energies missed by 3% on average. Before doubtful measurements were set aside those were 25 of 29, 10 of 15 and, for three hosts, 6%. No formation energy was checked against a measurement. In r²SCAN+rVV10, and mostly in Mo and W dichalcogenides, a cell about twice as large moved formation energies and levels by 0.02 eV on average (under 1% of the mean energy or gap), though a shallow carrier's can move by 0.2. In that functional VASP repeated 49 formation energies to 0.02 eV on average (0.7% of their mean size), and 99 levels to under 0.01 eV (0.3% of the gap). In 59 cases from across this kind, a search with three times the starts found an HSE06 state that was over 0.1 eV lower (4% of a typical gap) at 10 of 195 charges, by up to 0.85 eV, though at none in a Mo or W dichalcogenide.", "definitions": "A defect counts as named while its guests stay near their sites and no other atom leaves its own by most of a bond. Other defects of the same atoms, such as swaps, weren't searched in full. Charge transition levels are thermodynamic, between the lowest shapes and spins found at each charge, and include the weakly screened energy of charging a sheet in vacuum. Of the band gaps, only the screened hybrid's and G₀W₀'s have that energy too, so a level just beyond another method's edge (a negative depth) can be inside a free sheet's gap. The screened hybrid's depths can be a few tenths of an eV too large, as its gap is mostly wider than G₀W₀'s and lacks spin–orbit coupling. A substrate or a dielectric would narrow the gap, and make donors and acceptors shallower. A carrier spreads over the cell if its mean weight on the outer half of the atoms is over 60% of that on all. A charge that is only such a carrier isn't counted, and a method that doesn't hold a charge has no value for its levels. A defect that is positive at mid-gap acts as a donor, and one that is negative as an acceptor, while a neutral one may still be a deep trap. There two charges are given where a level lies within 0.1 eV, and a neutral defect's spread carrier counts as given up. The screening length is 2π times the in-plane polarisability. One-electron levels are Kohn–Sham eigenvalues above that method's valence band, aligned by the far atoms with no charge correction. They're among the ten bands on either side of the last filled one, less those that spread over the cell. Without spin or spin–orbit coupling each holds two electrons. HSE06's solid reservoirs have r²SCAN+rVV10's cells, which are scaled to its own minimum unless they hold layers, chains or molecules. In a limit that is rich in one of the host's elements, the monolayer sets the other's, and no further compound is considered. A method in which the monolayer is unstable against its elements has no such limits. Heights count from the bent sheet, and nearest atoms are in Å from the defect's middle, with z along the normal. Moments are Hirshfeld's. A small v is a vacancy.", "notes": ["At the charge +2, r²SCAN+rVV10 didn't hold a further hole at the defect.", "In the screened hybrid the charge +1 is stable over less than 0.15 eV, which is within the method's error."], "host_values": {"lattice_constants_Å": {"HSE06": [3.281], "r²SCAN+rVV10": [3.304], "rev-vdW-DF2": [3.304]}, "bonds_in_HSE06_Å": {"Mo–Se": [2.51]}, "band_gap_eV": {"HSE06": 1.98, "screened hybrid": 2.44, "r²SCAN+rVV10": 1.57, "rev-vdW-DF2": 1.49, "r²SCAN+rVV10 with spin–orbit coupling": 1.46, "G₀W₀ from r²SCAN, on HSE06's structure": 2.18}, "valence_band_from_the_vacuum_eV": {"HSE06": -5.72, "screened hybrid": -5.99, "r²SCAN+rVV10": -5.58, "rev-vdW-DF2": -5.53, "r²SCAN+rVV10 with spin–orbit coupling": -5.48}, "static_screening_length_in_r²SCAN+rVV10_Å": 49.5, "carriers_trapped_by_the_perfect_sheet": {"about": "In the same cells and methods, the sheet with no defect was searched for a pair of holes or of electrons that traps itself, from joined atoms and broken bonds, and in HSE06 for a single carrier, from a few distortions. A positive depth means that they are lower trapped than in the band, and a negative one that the state is metastable. No barrier to trapping was calculated, and none of this was checked against a measurement.", "states": [{"carriers": "an electron", "structure_in_HSE06": "No bond is made or broken. The largest moment is 0.53 μB, on Mo.", "transition": "(0/-1)", "below_the_conduction_band_eV": {"HSE06": -0.29, "screened hybrid": -0.07}}]}, "formation_energy_eV_per_formula_unit": {"HSE06": -2.31, "r²SCAN+rVV10": -2.05, "rev-vdW-DF2": -1.85}}, "formation_energy_when_neutral_eV": {"from bcc Ta, bcc Mo and solid Se (P3_121)": {"HSE06": 2.41, "r²SCAN+rVV10": 2.49, "rev-vdW-DF2": 2.41}, "on the two limits": "They are lower bounds, since a guest's own compounds with the host's elements may form first, which can raise them by several eV.", "Mo-rich, with Ta from bcc Ta": {"HSE06": 1.25, "r²SCAN+rVV10": 1.46, "rev-vdW-DF2": 1.49}, "Se-rich, with Ta from bcc Ta": {"HSE06": 0.1, "r²SCAN+rVV10": 0.44, "rev-vdW-DF2": 0.56}}, "energy_to_part_it_into_its_two_neutral_defects_eV": {"HSE06": 0.12, "r²SCAN+rVV10": 0.08, "rev-vdW-DF2": 0.05}, "charge_with_the_Fermi_level_at_mid_gap": {"HSE06": "-1", "screened hybrid": "-1", "r²SCAN+rVV10": "-1", "rev-vdW-DF2": "-1"}, "charges_stable_within_the_gap": {"HSE06": [0, -1], "screened hybrid": [1, 0, -1]}, "charge_transition_levels": [{"transition": "(+1/0)", "caution": "Some of these results are doubtful; see the notes after them.", "from_the_vacuum_eV": {"HSE06": -6.02, "screened hybrid": -5.98}, "above_the_valence_band_eV": {"HSE06": -0.3, "screened hybrid": 0.0}, "below_the_conduction_band_eV": {"HSE06": 2.28, "screened hybrid": 2.43}, "notes_on_the_results": {"caution": ["The defect overlaps its images, so this value depends on the cell's size. At the charge +1 the carrier is lower when spread over the cell in HSE06, where a higher state that holds it is counted."]}}, {"transition": "(0/-1)", "from_the_vacuum_eV": {"HSE06": -5.13, "screened hybrid": -5.13, "r²SCAN+rVV10": -5.12, "rev-vdW-DF2": -5.13, "r²SCAN+rVV10 with spin–orbit coupling": -5.1}, "above_the_valence_band_eV": {"HSE06": 0.59, "screened hybrid": 0.85, "r²SCAN+rVV10": 0.46, "rev-vdW-DF2": 0.4, "r²SCAN+rVV10 with spin–orbit coupling": 0.38}, "below_the_conduction_band_eV": {"HSE06": 1.39, "screened hybrid": 1.58, "r²SCAN+rVV10": 1.11, "rev-vdW-DF2": 1.09, "r²SCAN+rVV10 with spin–orbit coupling": 1.08}}, {"transition": "(-1/-2)", "from_the_vacuum_eV": {"HSE06": -3.38, "screened hybrid": -3.35, "r²SCAN+rVV10": -3.37, "rev-vdW-DF2": -3.3, "r²SCAN+rVV10 with spin–orbit coupling": -3.36}, "above_the_valence_band_eV": {"HSE06": 2.34, "screened hybrid": 2.63, "r²SCAN+rVV10": 2.21, "rev-vdW-DF2": 2.24, "r²SCAN+rVV10 with spin–orbit coupling": 2.12}, "below_the_conduction_band_eV": {"HSE06": -0.37, "screened hybrid": -0.19, "r²SCAN+rVV10": -0.64, "rev-vdW-DF2": -0.74, "r²SCAN+rVV10 with spin–orbit coupling": -0.65}, "notes_on_the_results": {"caution": ["In HSE06 and the screened hybrid the perfect sheet's own level for trapped electrons is deeper than this one or within 0.2 eV of it, so in this step the defect holds them little better, if at all."]}}], "agreement_of_the_methods": "HSE06, r²SCAN+rVV10 and rev-vdW-DF2 agree on the sign of the formation energy from the elements, and span 0.08 eV, or 3% of the largest. HSE06, screened hybrid, r²SCAN+rVV10 and rev-vdW-DF2 agree on its charge at mid-gap. From the vacuum, the 2 functionals' (+1/0) levels span 0.04 eV, or 2% of HSE06's gap. From the vacuum, the 4 functionals' (0/-1) levels span 0.01 eV, or 1% of HSE06's gap. From the vacuum, the 4 functionals' (-1/-2) levels span 0.08 eV, or 4% of HSE06's gap.", "states": [{"charge": 1, "method": "HSE06", "net_spin_μB": 0, "structure": "One Ta lies 0.21 Å sideways from a site of Mo, with 5 Se at 2.52 and 2.58 (×4) Å and 6 Mo at 3.03 (×2), 3.28 (×2) and 3.52 (×2) Å. A site of Se is empty, and around it Mo–Mo is 3.11 Å, against 3.28 Å in the perfect sheet. The two sites are 2.51 Å apart.", "one_electron_levels_in_the_gap_eV": {"HSE06": ["0.24: empty, 64% on Mo, 29% on Se, 6% on Ta", "1.73: empty, 67% on Mo, 27% on Se, 6% on Ta"]}, "charge_correction_eV": 0.66, "nearest_atoms": ["Ta 0.00 -0.84 -0.08", "Se 1.63 -1.94 1.59", "Se -1.63 -1.94 1.59", "Se 0.00 0.87 -1.92", "Se 1.65 -2.02 -1.68", "Se -1.65 -2.02 -1.68", "Mo -1.55 1.76 -0.15", "Mo 1.55 1.76 -0.15", "Se 3.16 0.87 1.57", "Se -3.16 0.87 1.57", "Se -1.57 3.59 1.56", "Se 1.57 3.59 1.56", "Mo 3.27 -1.01 -0.06", "Mo -3.28 -1.01 -0.06", "Mo 1.71 -3.92 0.00", "Mo -1.71 -3.92 0.00"]}, {"charge": 0, "method": "HSE06", "net_spin_μB": 1, "structure": "One Ta lies 0.18 Å sideways from a site of Mo, with 5 Se at 2.52 and 2.57 (×4) Å and 6 Mo at 3.06 (×2), 3.28 (×2) and 3.48 (×2) Å. A site of Se is empty, and around it Mo–Mo is 3.11 Å, against 3.28 Å in the perfect sheet. The two sites are 2.52 Å apart.", "largest_moments_μB": ["Mo 0.39", "Mo 0.39", "Ta 0.10"], "Bader_charges_e": ["Ta +1.50"], "one_electron_levels_in_the_gap_eV": {"HSE06": ["1.75: up, empty, 67% on Mo, 27% on Se, 6% on Ta", "1.84: up, empty, 75% on Mo, 24% on Se", "0.59: down, empty, 60% on Mo, 30% on Se, 10% on Ta", "1.76: down, empty, 68% on Mo, 27% on Se, 5% on Ta"], "r²SCAN+rVV10 with spin–orbit coupling": ["0.16: empty", "1.24 (×2): empty"]}, "nearest_atoms": ["Ta 0.00 -0.86 -0.10", "Se -1.62 -1.91 1.59", "Se 1.62 -1.91 1.59", "Se 0.00 0.90 -1.91", "Mo 1.55 1.78 -0.15", "Mo -1.55 1.78 -0.15", "Se -1.64 -2.00 -1.70", "Se 1.64 -2.00 -1.71", "Se 3.16 0.88 1.57", "Se -3.16 0.88 1.57", "Se 1.58 3.61 1.56", "Se -1.58 3.61 1.56", "Mo 3.27 -1.00 -0.06", "Mo -3.27 -1.00 -0.06", "Mo -1.69 -3.89 -0.01", "Mo 1.69 -3.89 -0.01"]}, {"charge": -1, "method": "HSE06", "net_spin_μB": 0, "structure": "One Ta lies 0.07 Å along the normal and 0.10 Å sideways from a site of Mo, with 5 Se at 2.54 (×3) and 2.56 (×2) Å and 6 Mo at 3.12 (×2), 3.27 (×2) and 3.37 (×2) Å. A site of Se is empty, and around it Mo–Mo is 3.10 Å, against 3.28 Å in the perfect sheet. The two sites are 2.52 Å apart.", "Bader_charges_e": ["Ta +1.53"], "one_electron_levels_in_the_gap_eV": {"HSE06": ["1.86: empty, 71% on Mo, 25% on Se"], "r²SCAN+rVV10 with spin–orbit coupling": ["1.32 (×2): empty"]}, "charge_correction_eV": 0.73, "nearest_atoms": ["Ta 0.00 -0.90 -0.14", "Se 1.61 -1.87 1.59", "Se -1.61 -1.87 1.59", "Se 0.00 0.93 -1.90", "Se 1.65 -1.97 -1.75", "Se -1.65 -1.97 -1.75", "Mo -1.55 1.82 -0.15", "Mo 1.55 1.82 -0.15", "Se 3.15 0.91 1.56", "Se -3.15 0.91 1.56", "Se -1.57 3.64 1.57", "Se 1.57 3.64 1.57", "Mo 3.27 -0.97 -0.07", "Mo -3.27 -0.97 -0.07", "Mo 1.64 -3.84 -0.03", "Mo -1.64 -3.84 -0.03"]}, {"charge": -2, "method": "HSE06", "net_spin_μB": 1, "structure": "One Ta lies 0.14 Å sideways from a site of Mo, with 5 Se at 2.53 and 2.55 (×4) Å and 6 Mo at 3.12 (×2), 3.29 (×2) and 3.40 (×2) Å. A site of Se is empty, and around it Mo–Mo is 3.28 Å, against 3.28 Å in the perfect sheet. The two sites are 2.52 Å apart.", "largest_moments_μB": ["Mo 0.62", "Mo 0.62", "Mo -0.17", "Ta -0.07", "Mo -0.06", "Mo -0.06"], "Bader_charges_e": ["Ta +1.51"], "one_electron_levels_in_the_gap_eV": {"HSE06": ["0.00: up, filled, 53% on Mo, 32% on Se, 14% on Ta", "0.10: up, filled, 61% on Mo, 30% on Se, 9% on Ta", "0.17: up, filled, 70% on Mo, 27% on Se", "0.89: up, filled, 69% on Mo, 27% on Se", "0.07: down, filled, 55% on Mo, 32% on Se, 13% on Ta", "0.18 (×2): down, filled, 70% on Mo, 26% on Se", "0.44: down, filled, 55% on Mo, 25% on Se, 19% on Ta"], "r²SCAN+rVV10 with spin–orbit coupling": ["0.02 (×2): filled", "0.05: filled", "0.10: filled", "0.16 (×2): filled", "0.34: filled", "0.99: filled"]}, "charge_correction_eV": 2.91, "nearest_atoms": ["Ta 0.00 -0.88 -0.12", "Se 1.61 -1.88 1.59", "Se -1.62 -1.88 1.59", "Se 0.00 0.93 -1.89", "Se 1.64 -1.98 -1.73", "Se -1.64 -1.98 -1.73", "Mo -1.64 1.77 -0.19", "Mo 1.64 1.77 -0.19", "Se 1.59 3.60 1.54", "Se -1.59 3.61 1.54", "Se 3.18 0.87 1.57", "Se -3.18 0.87 1.57", "Mo 1.64 -3.85 -0.02", "Mo -1.64 -3.85 -0.02", "Mo 3.29 -1.00 -0.08", "Mo -3.28 -1.00 -0.08"]}], "run_times": ["r²SCAN+rVV10 single point in our DFT code (48 atoms): 16 s on 4 vCPUs (AMD EPYC).", "r²SCAN+rVV10 rough relaxations of the search, up to eight in turn, in our DFT code, 16 runs (47 atoms): 46 to 2,725 s each on 4 vCPUs (AMD EPYC, Intel Xeon).", "relaxations with a learned potential, and not DFT (47 atoms): 7 s on one shared H100.", "relaxations with the learned potential PET-MAD, and not DFT (47 atoms): 68 s on 16 vCPUs (AMD EPYC).", "r²SCAN+rVV10 single point in our DFT code, 5 runs (107 to 108 atoms): 35 to 195 s each on 16 vCPUs (AMD EPYC, Intel Xeon).", "r²SCAN+rVV10 relaxation in our DFT code, 12 runs (107 atoms): 103 to 508 s each on 16 vCPUs (AMD EPYC, Intel Xeon).", "HSE06 single point in our DFT code (108 atoms): 18 s on one H200.", "HSE06 relaxation in our DFT code, 5 runs (107 atoms): 201 to 481 s each on 16 vCPUs (AMD EPYC, Intel Xeon).", "HSE06 search for a lower electronic state in our DFT code, 2 runs (107 atoms): 42 to 193 s each on one H200.", "screened hybrid single point in our DFT code (108 atoms): 23 s on one H200.", "screened hybrid single point with a search for a lower electronic state in our DFT code, 3 runs (107 atoms): 47 to 104 s each on one H200.", "rev-vdW-DF2 single point in our DFT code (108 atoms): 30 s on 16 vCPUs (AMD EPYC).", "rev-vdW-DF2 relaxation with a search for a lower electronic state in our DFT code, 4 runs (107 atoms): 67 to 214 s each on 16 vCPUs (AMD EPYC, Intel Xeon).", "r²SCAN+rVV10 search for a lower electronic state in our DFT code, 3 runs (107 atoms): 361 to 640 s each on 16 vCPUs (AMD EPYC, Intel Xeon).", "r²SCAN+rVV10 spin–orbit single point in our DFT code (108 atoms): 14 s on one H200.", "r²SCAN+rVV10 spin–orbit single point with a search for a lower electronic state in our DFT code, 2 runs (107 atoms): 18 to 38 s each on one H200.", "HSE06 search for a lower electronic state in our DFT code (107 atoms): 2,122 s on 16 vCPUs (Intel Xeon).", "HSE06 search for a lower electronic state in our DFT code (107 atoms): 835 s on 32 vCPUs (AMD EPYC).", "screened hybrid single point with a search for a lower electronic state in our DFT code (107 atoms): 3,036 s on 32 vCPUs (Intel Xeon).", "r²SCAN+rVV10 spin–orbit single point with a search for a lower electronic state in our DFT code (107 atoms): 64 s on one H100."]}